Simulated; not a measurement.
{"formula": "La3Cu2Zn", "space_group": "Cmmm", "property": "electric field gradients and quadrupole couplings", "method": {"name": "r²SCAN", "program": "dft", "known_error": "In our tests on 74 crystals, 83 quadrupole couplings of various elements lay typically 10% from the measured ones, and within 25% four times in five, though small ones can be far off."}, "notes": ["The gradients are for atoms at rest. Vzz is the tensor's principal value of largest size. A coupling is the size of eQVzz/h, for the isotope's tabulated quadrupole moment Q (Stone, IAEA, INDC(NDS)-0833, 2021). A site's number counts its element's sites in the structure's order."], "caution": "Some of these results are doubtful; see the notes after them.", "structure": {"cell": {"a": 5.202, "b": 15.533, "c": 3.703}, "sites": [["La", "2a", 0, 0, 0], ["La", "4i", 0, 0.3273, 0], ["Cu", "4j", 0, 0.1582, 0.5], ["Zn", "2c", 0.5, 0, 0.5]], "relaxed_in": "r²SCAN", "starting_structure": "a calculated one from the Alexandria database"}, "values": {"sites": {"La1": {"Vzz_1e21_V_per_m2": -1.3, "asymmetry": 0.96, "isotope": "139La", "quadrupole_coupling_size_MHz": 6.46, "highest_NQR_line_MHz": 1.25}, "La2": {"Vzz_1e21_V_per_m2": -1.83, "asymmetry": 0.77, "isotope": "139La", "quadrupole_coupling_size_MHz": 9.12, "highest_NQR_line_MHz": 1.83}, "Cu": {"Vzz_1e21_V_per_m2": -1.22, "asymmetry": 0.05, "Vzz_axis": "along a", "isotope": "63Cu", "quadrupole_coupling_size_MHz": 6.47, "highest_NQR_line_MHz": 3.24}, "Zn": {"Vzz_1e21_V_per_m2": 1.03, "asymmetry": 0.41, "isotope": "67Zn", "quadrupole_coupling_size_MHz": 3.04, "highest_NQR_line_MHz": 0.885}}}, "ground_state": {"method": "r²SCAN", "program": "dft", "energy_above_hull_meV_per_atom": 38, "magnetic_order": "none"}, "notes_on_the_results": {"notes": ["By Löwdin's projections, Cu's d orbitals hold 9.70 electrons, and dxy + dx²−y² − (dxz + dyz)/2 − dz² is −0.01, with z along the axis of Vzz. These counts move charge from anions to cations, so they compare only between sites with like neighbours, and to about 0.03 electron. A positive imbalance makes Vzz more positive, but uneven p orbitals, which aren't counted, often outweigh it.", "At La1, La2 and Zn, a coarser mesh of k-points may change the gradient by up to a quarter, or by 0.04 × 10²¹ V/m² where it is small.", "Where the asymmetry is near 1, Vzz's sign and axis say little."]}, "run_times": {"this_property": ["r²SCAN single point with electric field gradients (6 atoms, 2,688 k-points): 13 s on 16 vCPUs (AMD EPYC).", "r²SCAN single point with electric field gradients (6 atoms, 1,152 k-points): 32 s on 4 vCPUs (AMD EPYC).", "r²SCAN single point (6 atoms, 560 k-points): 21 s on 4 vCPUs (AMD EPYC).", "Together these used 7.0 vCPU-minutes."]}}